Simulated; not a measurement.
{"formula": "YPt2Al9", "space_group": "I4_1/amd", "property": "orbital make-up of the electronic states", "method": {"name": "r²SCAN, with Löwdin's projections of the states", "program": "our DFT code", "known_error": "In our tests on 61 crystals, our DFT code and VASP agreed within 0.05 eV on a centre and 1 point on a share nine times in ten, but another choice of orbitals often changes a share by 10 to 60% of itself, and typically moves a centre by 0.1 eV, or by 0.3 for an early metal's d and 0.7 for a metal's p."}, "notes": ["Our DFT code projects the states on free atoms' orbitals, made orthogonal by Löwdin's method, and our own script averages over energy, so counts and shares are approximate.", "A shell's centre is the mean energy of the middle 80% of its filled states, over all its element's atoms, and its marks are the means around their 10% and 90% points. Its count includes its share of the bonds, so a formally empty shell has one too.", "Energies are from the Fermi level, and states are counted down to −12 eV, or −17 for Y 4d and Al 3p. A shell may have gaps between its marks, so its centre is a mean and needn't be a level. Weight in a distant band can pull a mark far out, and the centre too.", "Densities of states are of both spins, and are converged to about 5%, except beside narrow peaks and in dips. Those at the Fermi level are averaged over about 0.1 eV, so beside a steep edge they take in its tail.", "The rest of the states lies in shells that aren't named, such as most elements' outer s, or in no orbital, as between the atoms. Most metals' empty p shells aren't projected on, so their neighbours' counts and shares take in part of that weight.", "The d shell of Y is wide enough to take in part of the neighbours' states, so its weight in the filled states and at the Fermi level can be too high.", "These states are calculated without spin–orbit coupling, which would split Pt 5d."], "structure": {"origin_choice": 2, "cell": {"a": 10.665, "c": 7.029}, "sites": [["Y", "4a", 0, 0.75, 0.125], ["Pt", "8d", 0, 0, 0.5], ["Al", "4b", 0, 0.25, 0.375], ["Al", "32i", 0.1213, 0.0495, 0.1788]], "relaxed_in": "r²SCAN", "starting_structure": "a calculated one from the Alexandria database"}, "values": {"filled_shells": {"Y 4d": {"electrons_per_atom": 2.1, "centre_eV": -2.58, "lower_mark_eV": -6.7, "upper_mark_eV": -0.4}, "Pt 5d": {"electrons_per_atom": 9.0, "centre_eV": -5.08, "lower_mark_eV": -6.8, "upper_mark_eV": -2.9}, "Al 3p": {"electrons_per_atom": 2.2, "centre_eV": -4.61, "lower_mark_eV": -9.0, "upper_mark_eV": -1.1}}, "states_at_the_fermi_level_per_eV_per_atom": 0.37, "mean_states_per_eV_per_atom_in_ranges_from_the_fermi_level": {"−1.5 to 0 eV": 0.31, "−0.3 to 0 eV": 0.31, "0 to 0.3 eV": 0.38, "0 to 1.5 eV": 0.4}, "shares_at_the_fermi_level_percent": {"Al 3p": 43, "Y 4d": 17, "Pt 5d": 7, "the rest": 33}, "states_at_the_fermi_level_per_eV_per_atom_of_its_element": {"Y 4d": 0.75, "Pt 5d": 0.14, "Al 3p": 0.21}}, "ground_state": {"method": "r²SCAN", "program": "our DFT code", "energy_above_hull_meV_per_atom": 133, "magnetic_order": "none"}, "notes_on_the_results": {"notes": ["Within 1.5 eV of the Fermi level the density of states, per eV and atom and averaged over about 0.1 eV, is highest (0.48) at the upper end of that range. Within 1.5 eV of the Fermi level it is lowest (0.24) at the lower end of that range."]}, "run_times": {"this_property": ["Our DFT code, r²SCAN single point with density of states (24 atoms, 6×6×6 k-mesh, 11×11×11 k-mesh for the density of states): 44 s on 16 vCPUs (Intel Xeon)."]}}